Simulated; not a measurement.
{"formula": "La2Pt4Ga3", "space_group": "Cmce", "property": "plasma frequency and Fermi velocity", "method": {"name": "r²SCAN", "program": "The DFT code and BoltzTraP2 26.3.1", "known_error": "In our tests on 28 metals, its plasma frequencies missed the measured ones by 13% in the median and were mostly too high, most of all in the magnets Fe and FeSn, at 1.7 and 2.6 times the measured."}, "notes": ["BoltzTraP2 interpolated the bands from 707 irreducible k-points. The sums over the Fermi surface are at 300 K, without spin–orbit coupling. The plasma frequency is Drude's, unscreened. All electrons are taken to have one mean free path λ, which isn't calculated. Correlations that make electrons heavier are left out."], "structure": {"cell": {"a": 5.748, "b": 15.858, "c": 7.549}, "sites": [["La", "8f", 0, 0.1085, 0.4098], ["Pt", "8e", 0.25, 0.4369, 0.25], ["Pt", "8f", 0, 0.1831, 0.0231], ["Ga", "4a", 0, 0, 0], ["Ga", "8e", 0.25, 0.2714, 0.25]], "relaxed_in": "r²SCAN", "starting_structure": "a calculated one from the Alexandria database"}, "values": {"plasma_frequency_eV": 2.82, "rms_fermi_velocity_1e5_m_per_s": 3.39, "resistivity_times_mean_free_path_1e-16_ohm_m2": 23.0, "lowest_plasma_frequency_eV": 2.45, "highest_plasma_frequency_eV": 3.15, "resistivity_times_mean_free_path_along_best_axis_1e-16_ohm_m2": 18.6, "resistivity_times_mean_free_path_along_worst_axis_1e-16_ohm_m2": 30.7}, "ground_state": {"method": "r²SCAN", "program": "dft", "energy_above_hull_meV_per_atom": 46, "magnetic_order": "none"}, "notes_on_the_results": {"notes": ["The plasma frequency is 3.15 eV along c, 2.82 along a and 2.45 along b, with a root mean square of 2.82. On their own k-mesh, these sums have 0.51 states per eV and atom at the Fermi level.", "The resistivity times λ is 18.6 × 10⁻¹⁶ Ω m² along c, 22.6 along a and 30.7 along b, with a harmonic mean of 23.0."]}, "run_times": {"this_property": ["r²SCAN single point with band energies, 7 runs (18 atoms, 144 k-points): from 13 s (bands at 50 k-points) to 3.1 min (bands at 707 k-points) on 16 vCPUs, summing to 11 min.", "BoltzTraP2, band interpolation and Boltzmann transport, 4 runs (18 atoms, 7 bands): from 3 s (50 irreducible k-points) to 4 s (707 irreducible k-points) on 4 vCPUs (AMD EPYC), summing to 15 s.", "Together these used 3.0 vCPU-hours."]}}